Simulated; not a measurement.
{"formula": "FrNiO2", "space_group": "C2/m", "property": "magnetic ground state among collinear orders", "method": {"name": "r²SCAN+U (U = 2.4 eV on Ni)", "program": "dft", "known_error": "On oxides and halides with a U in our tests, it told rightly whether a magnet has a net moment or is an antiferromagnet in 158 of 184, missed measured ordered moments by 0.3 μB on average, and gave an order to 10 of 11 that really have none."}, "notes": ["The moments are spins alone, and a site's is that within a sphere whose radius is about 0.4 of its atom's shortest bond.", "A label such as O1 counts that element's sites, in the structure's order.", "The values with spin–orbit coupling rest on a further run, with no atom moved and the spins started along c. All the others leave it out.", "Rough estimates, from structures that learned potentials relaxed, put some other structures of this formula higher, and DFT didn't calculate them.", "Nearly all the compounds of Fr from which the hull is built are copies of like elements' compounds, so a missing competing phase is likelier than usual.", "In our tests on oxides, the gap in r²SCAN with a U missed measured ones by 0.5 eV on average, and was about as often too wide as too narrow."], "caution": "Some of these results are doubtful; see the notes after them.", "values": {"magnetic_order": "antiferromagnetic", "kind_of_order_is_decided_in_this_method": false, "net_moment_μB_per_formula_unit": 0.0, "site_moments_μB": {"Ni": [0.82, -0.82], "O1": [0.06, -0.06], "O2": [0.06, -0.06]}, "with_spin_orbit": {"sizes_of_spin_moments_μB": {"Ni": 0.82}}, "without_it_on_the_same_k_points": {"sizes_of_spin_moments_μB": {"Ni": 0.82}}, "list_of_orders": [{"order": "the ground state's order (spins opposed in none of the Ni–Ni pairs at 2.71 Å, all at 5.54 Å and half at 6.73 Å)", "energy_meV_per_magnetic_atom": -0.3}, {"order": "spins opposed in none of the Ni–Ni pairs at 2.71 Å, none at 5.54 Å and all at 6.73 Å", "energy_meV_per_magnetic_atom": -0.1}, {"order": "parallel spins", "energy_meV_per_magnetic_atom": 0}, {"order": "spins opposed in half of the Ni–Ni pairs at 2.71 Å, none at 5.54 Å and none at 6.73 Å", "energy_meV_per_magnetic_atom": 0.1}, {"order": "spins opposed in all of the Ni–Ni pairs at 2.71 Å, none at 5.54 Å and none at 6.73 Å", "energy_meV_per_magnetic_atom": 4.5}]}, "structure": {"cell": {"a": 12.273, "b": 5.538, "c": 5.412, "beta": 91.43}, "sites": [["Fr", "4i", 0.1812, 0, 0.2443], ["Ni", "4i", 0.4987, 0, 0.25], ["O", "4i", 0.401, 0, 0.0011], ["O", "4i", 0.4013, 0, 0.5062]], "relaxed_in": "r²SCAN+U (U = 2.4 eV on Ni)", "starting_structure": "a guess, made by putting other elements into another crystal's structure, with its cell estimated from like compounds, by learned potentials and a fit to DFT's volumes"}, "ground_state": {"method": "r²SCAN+U", "program": "dft", "energy_above_hull_meV_per_atom": 0}, "notes_on_the_results": {"notes": ["By their coarse meshes of k-points, the list's energies can be several meV off.", "The magnetic order is undecided, since the lowest states are too close to rank with confidence. One of them has a net moment of 1.0 μB per formula unit, and the values are for another. Spins are parallel out to 5.41 Å, and opposed in all of the Ni–Ni pairs at 5.54 Å and in all at 6.16 Å. The spins form alternating (110) layers, 5.0 Å apart.", "This is the lowest state found from 18 collinear starts. The list's distances and energies, per Ni, are from rougher runs with fewer k-points, on the structure relaxed from parallel spins. With the full k-points, and relaxed only where that promised a gain, this state lies 0.3 meV per Ni below parallel spins. Relaxing this order promised next to no gain, so its structure is the one to which the parallel start relaxed. The gap depends on the order: in r²SCAN+U and on the same k-points, another state, with a net moment of 1.0 μB per formula unit, has a gap that is 0.10 eV narrower. In the rougher runs, an opposed order at +0.1 meV per Ni has a gap in r²SCAN+U that is 0.23 eV wider than parallel spins'. The list leaves out further states, from +0.1 up.", "The electrons with a U may settle in several states, and this is the lowest that a search found in this cell."]}}